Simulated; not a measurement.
{"formula": "Ba2ZnGa4Ge3", "space_group": "P-4m2", "property": "optical response and colour of a metal", "method": {"name": "r²SCAN", "program": "dft", "known_error": "In our tests on 21 metals, its reflectance near 633 nm missed the measured one by 4 percentage points in the median, but by 19 to 28 in copper, TiN and AuAl₂, and in an earlier test by 38 in VN."}, "notes": ["The spectrum is that of independent particles, without local fields or spin–orbit coupling. The free electrons' damping isn't calculated, but taken as 0.1 eV. The transitions between bands are smeared by 0.1 eV, and their lifetimes, which would smooth peaks and dips, are left out.", "A reflectance is a flat surface's at normal incidence, and the colour is that of its mirror reflection in daylight. They and ε are means over polarisations. The film is free-standing and has that mean ε, and the sunlight is AM1.5G. The sphere is far smaller than the wavelength, and a value for a range is a mean over photon energy.", "The lowest plasmon is taken as the first energy at which ε₁ rises through zero with an ε₂ under 2, or under 5 if that zero is sharp. The strongest peak of energy loss can lie far higher. Over 8 eV ε₁ often grazes zero, so the plasmon can be many eV wide, and another zero could have counted. Its energy hasn't been tested against measurement."], "values": {"unscreened_plasma_energy_of_free_electrons_eV": 4.64, "least_unscreened_plasma_energy_over_polarisations_eV": 1.22, "polarisation_of_plasmon_and_onset": "across c", "lowest_plasmon_eV": 12.35, "interband_onset_eV": null, "reflectance_percent": {"450 nm": 58, "550 nm": 58, "633 nm": 60, "650 nm": 61}, "permittivity_at_633_nm": {"ε1": -2.4, "ε2": 25}, "interband_ε2": {"0.5 eV": 35, "0.75 eV": 27, "1 eV": 34, "1.25 eV": 29, "1.5 eV": 30, "2 eV": 24, "3 eV": 18, "5 eV": 6.4}, "plasmonic_quality_−ε1/ε2_at_633_nm": 0.09, "colour_CIELAB": {"L*": 81, "a*": 2, "b*": 0, "C*": 2}, "sunlight_absorbed_by_an_opaque_piece_percent": 39, "daylight_through_a_10_nm_film_percent": 19, "width_of_hyperbolic_range_eV": 0.36, "absorption_of_a_small_sphere_in_water_um2_per_um3": {"400 to 700 nm": 12, "700 to 1350 nm": 3.9}, "mean_interband_ε2_from_800_to_2500_nm": 31}, "structure": {"cell": {"a": 4.701, "c": 10.235}, "sites": [["Ba", "2g", 0, 0.5, 0.245], ["Zn", "1a", 0, 0, 0], ["Ga", "1c", 0.5, 0.5, 0.5], ["Ga", "1d", 0, 0, 0.5], ["Ga", "2g", 0, 0.5, 0.8789], ["Ge", "1b", 0.5, 0.5, 0], ["Ge", "2g", 0, 0.5, 0.6239]], "relaxed_in": "r²SCAN", "starting_structure": "a calculated one from the Alexandria database"}, "ground_state": {"method": "r²SCAN", "program": "dft", "energy_above_hull_meV_per_atom": 70, "magnetic_order": "none"}, "notes_on_the_results": {"notes": ["The free electrons' plasma energy is 4.64 eV (5.6 across c and 1.2 along c). The plasmon is given for light polarised across c, where the crystal conducts best. With the transitions between bands, the lowest plasmon lies at 12.35 eV, where that polarisation's ε₁ rises through zero and ε₂, with the free electrons' part, is 0.41.", "Up to 8 eV, the mean ε₂ of the transitions between bands has a local peak of 35 at 1.0 eV. For light polarised across c, the ε₂ of the transitions between bands is already over 1 at 0.3 eV, the lowest energy that is looked at, so no onset is given. A clear window, in which it stays under 1 just above the plasmon, is looked for only where the plasmon lies under 5 eV.", "At 633 nm, by axis, ε is −7.6 + 24i across c and 8.0 + 28i along c. Depending on the polarisation, it reflects 63% across c and 56% along c, a contrast of 7 points.", "The absorption of a small sphere of it in water has no strong, clear peak between 0.5 and 5 eV, but rises to 77 μm² per μm³ by 5 eV. The sphere's plasmon needs ε₁ near −3.5 and a small ε₂.", "From 0.3 eV, the lowest energy that is looked at, to 0.66 eV the crystal is hyperbolic: ε₁ is negative for one polarisation and positive for another, and in both larger in size than ε₂. The loss matters least at 0.31 eV, where ε is −240 + 141i across c and 35 + 21i along c. Its upper end is set by the negative ε₁, and just beyond it ε is −42 + 43i across c."]}, "run_times": {"this_property": ["r²SCAN single point with independent-particle optics (10 atoms, 294 k-points, 147-point k-mesh for the optics, 139 bands, k·p interpolation between the k-points): 1.7 min on 4 vCPUs (AMD EPYC)."]}}